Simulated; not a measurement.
{"material": "amorphous SiO₂/largely crystalline HfO₂ with an oxide layer of 50% Ge and 50% In", "family": "dipole layers between amorphous silica and largely crystalline hafnia", "design": {"dopant": "In", "codopant": "Ge", "share": 50}, "added_cations_1e14_per_cm2": {"Ge": 3.63, "In": 3.63}, "method": "Learned potentials made this structure. NEP89 quenched the two films, and PET-MAD relaxed them, and then, with every mass set to 25 u, melted the middle of the stack at 5000 K, held it at 3200 K for 4.5 ps, cooled it to 1400 K in 9 ps and then to 100 K, and relaxed it. r²SCAN at 500 eV (PAW, Γ point, dipole correction) then relaxed it for up to 12 steps, towards 0.12 eV/Å. Atoms tagged 0 stayed where the potentials put them, and those tagged 2 moved as one body. The undoped stacks' and crystalline oxides' values were calculated beforehand in the DFT code, with the same PAW files. A threshold shift is the vacuum step of a blank, which is the same stack with a layer of HfO₂, less this stack's.", "check_against_measurements": "This method missed its check: for six elements, differences between mean shifts were 0.32 V off, where 0.25 was allowed and predicting no change gives 0.44. That supports a large change's direction, and not its size. The other quantities are unchecked. No measured shift was compared for Ge. No measured shift was compared for In.", "limits": "There is no silicon channel, gate metal or fixed charge, and the layer was put at the interface by hand. The potentials have no explicit long-range electrostatics. PET-MAD's energies favour large dipoles more than r²SCAN's do, so it probably exaggerates differences between layers. The slab's free faces can set its gap. The melt's height is fixed by an assumed volume for each oxide, which the added thickness mostly repeats.", "note": "This is one small glass. Its step scatters from glass to glass by 0.6 to 1.2 V, depending on the layer, so only the mean of many is a prediction. A state's shares are as the DFT code divides it among the atoms, and another division would give other shares.", "zero_of_the_shifts": "The blank only adds HfO₂ to HfO₂, which should shift nothing, yet its vacuum step lies 0.26 ± 0.05 V from that of the stack with no layer, for an unknown cause. So the zero of these shifts is unsure by about that much, and those from the blank were mostly more negative than the measured ones. This layer's mean shift is negative from the blank and positive from the stack with no layer, so the calculation doesn't show which way it moves a threshold.", "threshold_shift_of_all_cells_V": {"mean": -0.031, "standard_error": 0.067, "cells": 126, "mean_from_the_stack_with_no_layer": 0.234}, "r2SCAN": {"vacuum_step_hafnia_less_silica_eV": -1.776, "slab_gap_eV": 3.382, "highest_filled_state_shares": {"O": 0.95, "Si": 0.0, "Hf": 0.05, "Ge": 0.0, "In": 0.0}, "lowest_empty_state_shares": {"O": 0.57, "Si": 0.02, "Hf": 0.05, "Ge": 0.07, "In": 0.29}, "threshold_shift_V": 0.425, "largest_force_left_eV_per_angstrom": 0.079, "dopants": {"Ge": {"effective_coordination_number": 4.4, "oxygen_bond_angstrom": 1.798, "share_of_its_oxygens_on_Si": 0.31, "share_of_its_oxygens_on_Hf": 0.5}, "In": {"effective_coordination_number": 4.38, "oxygen_bond_angstrom": 2.106, "share_of_its_oxygens_on_Si": 0.25, "share_of_its_oxygens_on_Hf": 0.5}}, "Si_O_Si_bridges": 43, "oxygens_on_one_Si": 10, "O_O_bonds": 0}, "structure_from_the_learned_potentials": {"cell_angstrom": [10.5, 10.5, 29.0], "elements": "O O O O Si O O Si O Si O Si O O O O O Si Si O O Si Si Si O Si O O O Si O O O Si Si O O O Si O Si O O Si O Si O O Si O O O O O Si O O O O O O Si O Si Si O O O Si O O Si O O Hf O O O O O Hf O Hf Hf O O O Hf Hf O Hf Hf O O Hf Hf O O O O O O O O O Hf O O Hf Hf O O O O O O O Hf O O O Hf Hf Hf O Hf Hf O O O Hf O O O Hf O O O Hf O Hf O Hf O O O O O O Ge Ge O In Ge Ge O O O In O In O O In O O", "tags": "1110101011001110101010100111111101010000011100000000000110011100111100011122121222121121222221111111221212212122121121211121112222122112211121221111111111111111111111", "positions_angstrom": [[0.76, 6.546, 9.624], [8.22, 8.309, 9.806], [9.864, 2.316, 12.048], [5.884, 2.443, 5.532], [1.376, 0.802, 14.588], [0.564, 1.267, 5.447], [8.562, 2.219, 9.78], [8.22, 1.629, 8.332], [8.806, 5.858, 9.069], [4.43, 5.098, 10.254], [4.979, 0.571, 7.298], [3.121, 4.092, 7.715], [8.139, 0.636, 13.334], [0.343, 9.059, 9.689], [3.592, 4.162, 14.231], [8.508, 2.124, 5.292], [9.263, 5.785, 17.885], [9.2, 8.319, 5.909], [1.362, 7.972, 9.052], [8.0, 7.351, 5.303], [5.569, 1.019, 9.847], [5.835, 0.018, 8.551], [9.5, 0.799, 12.559], [1.862, 1.843, 8.809], [3.276, 1.653, 5.663], [4.386, 7.756, 9.096], [10.483, 4.073, 10.093], [3.277, 4.934, 9.108], [9.808, 6.52, 14.016], [9.065, 6.934, 12.677], [9.744, 8.223, 11.992], [8.323, 1.285, 16.223], [7.012, 6.582, 7.58], [10.008, 5.603, 10.106], [3.934, 6.487, 6.202], [2.895, 8.15, 9.634], [9.583, 1.3, 7.529], [5.411, 6.386, 5.508], [4.66, 1.943, 6.482], [0.157, 7.94, 5.26], [6.974, 6.236, 5.979], [9.299, 0.008, 11.142], [3.165, 1.959, 9.786], [9.995, 2.581, 10.453], [1.915, 0.639, 7.718], [9.534, 1.0, 5.925], [1.792, 3.168, 7.847], [2.84, 7.321, 5.343], [8.152, 7.243, 8.541], [7.395, 0.229, 8.144], [2.162, 9.77, 5.457], [4.149, 7.168, 7.644], [7.429, 4.682, 5.661], [3.195, 5.057, 6.427], [1.643, 8.293, 5.84], [4.461, 2.101, 12.126], [5.113, 6.564, 9.954], [9.048, 9.944, 5.658], [7.467, 2.858, 7.574], [7.502, 7.25, 13.099], [5.231, 3.68, 10.208], [9.466, 2.378, 16.29], [4.41, 3.12, 7.571], [1.981, 0.748, 6.072], [4.615, 2.176, 10.506], [0.637, 1.644, 9.808], [5.407, 9.02, 8.974], [0.486, 1.799, 15.712], [7.337, 3.072, 5.966], [9.196, 7.953, 7.512], [1.437, 8.235, 7.437], [9.504, 9.015, 10.603], [7.432, 5.834, 19.618], [0.398, 5.799, 19.847], [2.192, 0.488, 23.312], [0.44, 6.887, 23.736], [7.371, 0.451, 19.304], [2.196, 9.735, 21.728], [5.765, 8.361, 18.121], [5.693, 9.742, 21.724], [9.191, 0.49, 23.31], [5.692, 7.215, 21.925], [8.978, 9.891, 19.655], [5.692, 0.492, 23.309], [7.681, 6.81, 16.001], [0.176, 0.608, 19.587], [5.692, 1.965, 21.919], [9.643, 5.76, 15.809], [7.443, 8.329, 22.208], [7.443, 4.447, 23.681], [5.692, 5.742, 23.313], [0.444, 3.075, 22.21], [3.944, 4.446, 23.685], [3.859, 2.752, 16.33], [3.915, 7.307, 18.346], [9.144, 4.556, 19.599], [0.46, 3.277, 20.091], [5.685, 3.191, 18.051], [3.929, 5.249, 11.78], [9.098, 8.456, 18.225], [0.442, 4.445, 23.681], [9.193, 7.21, 21.915], [0.451, 8.628, 20.105], [7.445, 6.889, 23.735], [7.379, 8.504, 20.1], [7.443, 3.079, 22.207], [2.192, 7.208, 21.922], [2.204, 6.141, 18.059], [3.941, 8.327, 22.212], [0.46, 7.348, 18.464], [7.443, 9.697, 23.683], [0.441, 9.694, 23.679], [7.53, 3.403, 20.093], [2.192, 1.958, 21.92], [4.034, 0.589, 19.824], [3.921, 8.557, 20.026], [3.94, 6.888, 23.74], [5.759, 4.542, 19.55], [9.194, 1.961, 21.92], [4.803, 0.241, 17.434], [3.915, 3.305, 20.007], [2.24, 4.806, 19.622], [3.942, 3.078, 22.21], [7.446, 7.216, 18.18], [4.055, 5.815, 19.772], [2.197, 9.968, 19.633], [2.192, 5.738, 23.313], [5.692, 4.493, 21.726], [3.942, 1.638, 23.736], [3.944, 9.696, 23.685], [3.977, 2.031, 18.303], [7.441, 1.639, 23.734], [9.19, 9.738, 21.725], [5.905, 3.053, 14.502], [5.699, 9.898, 19.52], [9.193, 4.488, 21.724], [0.442, 1.636, 23.739], [3.733, 7.834, 16.304], [4.273, 9.741, 15.813], [2.101, 0.997, 18.194], [9.192, 5.741, 23.307], [0.236, 7.475, 16.42], [0.443, 8.324, 22.207], [2.195, 4.487, 21.729], [5.455, 5.991, 14.477], [9.322, 5.781, 11.57], [0.298, 0.33, 13.488], [4.857, 0.733, 14.471], [5.584, 5.789, 17.672], [4.255, 2.365, 13.867], [3.971, 5.7, 13.44], [2.876, 6.997, 13.64], [1.955, 7.194, 15.426], [0.768, 2.093, 18.755], [6.66, 7.346, 14.64], [1.101, 5.185, 15.596], [9.843, 2.75, 17.874], [2.147, 8.618, 18.208], [6.911, 1.207, 14.761], [9.117, 3.799, 15.623], [5.41, 4.275, 16.165], [2.408, 1.991, 14.094], [2.282, 10.129, 15.239], [2.044, 3.468, 15.787], [5.964, 8.897, 14.981], [2.028, 3.397, 18.115]]}, "structure_after_r2SCAN": {"cell_angstrom": [10.5, 10.5, 29.0], "elements": "O O O O Si O O Si O Si O Si O O O O O Si Si O O Si Si Si O Si O O O Si O O O Si Si O O O Si O Si O O Si O Si O O Si O O O O O Si O O O O O O Si O Si Si O O O Si O O Si O O Hf O O O O O Hf O Hf Hf O O O Hf Hf O Hf Hf O O Hf Hf O O O O O O O O O Hf O O Hf Hf O O O O O O O Hf O O O Hf Hf Hf O Hf Hf O O O Hf O O O Hf O O O Hf O Hf O Hf O O O O O O Ge Ge O In Ge Ge O O O In O In O O In O O", "tags": "1110101011001110101010100111111101010000011100000000000110011100111100011122121222121121222221111111221212212122121121211121112222122112211121221111111111111111111111", "positions_angstrom": [[0.812, 6.473, 9.55], [8.156, 8.273, 9.808], [9.829, 2.251, 12.031], [5.884, 2.443, 5.532], [1.197, 0.563, 14.441], [0.564, 1.267, 5.447], [8.556, 2.239, 9.771], [8.22, 1.629, 8.332], [8.838, 5.852, 9.022], [4.41, 5.062, 10.239], [4.979, 0.571, 7.298], [3.121, 4.092, 7.715], [7.969, 0.608, 13.15], [0.313, 8.954, 9.728], [3.474, 3.963, 14.226], [8.508, 2.124, 5.292], [9.024, 5.394, 17.727], [9.2, 8.319, 5.909], [1.369, 7.935, 9.042], [8.0, 7.351, 5.303], [5.575, 1.007, 9.848], [5.835, 0.018, 8.551], [9.365, 0.732, 12.443], [1.862, 1.843, 8.809], [3.276, 1.653, 5.663], [4.381, 7.745, 9.103], [10.501, 4.041, 10.099], [3.272, 4.93, 9.093], [9.697, 6.432, 13.969], [8.986, 6.879, 12.621], [9.594, 8.247, 12.028], [8.14, 0.922, 16.048], [7.012, 6.582, 7.58], [10.042, 5.571, 10.046], [3.934, 6.487, 6.202], [2.889, 8.139, 9.641], [9.583, 1.3, 7.529], [5.411, 6.386, 5.508], [4.66, 1.943, 6.482], [0.157, 7.94, 5.26], [6.974, 6.236, 5.979], [9.204, -0.01, 11.002], [3.168, 1.954, 9.764], [9.995, 2.556, 10.447], [1.915, 0.639, 7.718], [9.534, 1.0, 5.925], [1.792, 3.168, 7.847], [2.84, 7.321, 5.343], [8.152, 7.243, 8.541], [7.395, 0.229, 8.144], [2.162, 9.77, 5.457], [4.149, 7.168, 7.644], [7.429, 4.682, 5.661], [3.195, 5.057, 6.427], [1.643, 8.293, 5.84], [4.394, 2.003, 12.095], [5.082, 6.544, 9.986], [9.048, 9.944, 5.658], [7.467, 2.858, 7.574], [7.392, 7.066, 12.986], [5.235, 3.655, 10.217], [9.248, 2.051, 16.11], [4.41, 3.12, 7.571], [1.981, 0.748, 6.072], [4.607, 2.15, 10.494], [0.64, 1.62, 9.81], [5.398, 9.015, 8.969], [0.295, 1.52, 15.575], [7.337, 3.072, 5.966], [9.196, 7.953, 7.512], [1.437, 8.235, 7.437], [9.443, 8.971, 10.586], [7.192, 5.406, 19.457], [0.144, 5.357, 19.705], [1.938, 0.047, 23.157], [0.186, 6.445, 23.581], [7.114, 0.031, 19.164], [1.942, 9.293, 21.573], [5.52, 7.965, 17.972], [5.439, 9.301, 21.57], [8.937, 0.048, 23.155], [5.439, 6.774, 21.77], [8.726, 9.481, 19.509], [5.438, 0.05, 23.154], [7.477, 6.5, 15.861], [-0.099, 0.194, 19.383], [5.438, 1.524, 21.764], [9.41, 5.443, 15.658], [7.189, 7.887, 22.053], [7.189, 4.005, 23.526], [5.438, 5.3, 23.158], [0.19, 2.633, 22.055], [3.69, 4.004, 23.53], [3.618, 2.352, 16.155], [3.666, 6.914, 18.182], [8.895, 4.123, 19.427], [0.223, 2.834, 19.939], [5.423, 2.801, 17.909], [3.776, 5.12, 11.715], [8.849, 8.053, 18.095], [0.188, 4.003, 23.526], [8.939, 6.769, 21.76], [0.2, 8.216, 19.965], [7.192, 6.447, 23.58], [7.127, 8.075, 19.949], [7.189, 2.637, 22.052], [1.938, 6.766, 21.767], [1.959, 5.742, 17.931], [3.687, 7.885, 22.057], [0.215, 6.932, 18.349], [7.189, 9.255, 23.528], [0.187, 9.252, 23.524], [7.284, 2.977, 19.936], [1.938, 1.516, 21.766], [3.79, 0.174, 19.655], [3.668, 8.136, 19.874], [3.686, 6.446, 23.585], [5.517, 4.13, 19.411], [8.94, 1.519, 21.766], [4.568, -0.134, 17.265], [3.652, 2.879, 19.857], [2.004, 4.389, 19.477], [3.688, 2.636, 22.055], [7.204, 6.825, 18.048], [3.822, 5.4, 19.605], [1.942, 9.567, 19.484], [1.938, 5.296, 23.159], [5.438, 4.052, 21.572], [3.688, 1.196, 23.581], [3.69, 9.254, 23.53], [3.73, 1.628, 18.138], [7.187, 1.198, 23.579], [8.936, 9.296, 21.57], [5.738, 2.692, 14.474], [5.453, 9.479, 19.383], [8.939, 4.046, 21.569], [0.188, 1.194, 23.584], [3.488, 7.514, 16.152], [4.045, 9.408, 15.639], [1.854, 0.608, 18.056], [8.938, 5.299, 23.153], [-0.008, 7.137, 16.342], [0.189, 7.882, 22.052], [1.941, 4.045, 21.574], [5.311, 5.784, 14.315], [9.354, 5.791, 11.499], [0.114, 0.128, 13.343], [4.626, 0.397, 14.3], [5.355, 5.408, 17.517], [4.076, 2.096, 13.828], [3.793, 5.498, 13.38], [2.671, 6.784, 13.527], [1.654, 6.958, 15.246], [0.51, 1.694, 18.573], [6.507, 7.104, 14.498], [0.867, 4.898, 15.419], [9.591, 2.397, 17.712], [1.895, 8.227, 18.069], [6.681, 0.776, 14.632], [8.899, 3.477, 15.453], [5.192, 3.927, 16.037], [2.225, 1.753, 13.936], [2.066, 9.858, 15.08], [1.832, 3.208, 15.673], [5.835, 8.665, 14.871], [1.78, 3.015, 17.945]]}, "run_times": ["melt and quench of 2 cells with the learned potential PET-MAD, 64 runs (166 atoms): 2,093 to 8,731 s each on 4 vCPUs (AMD EPYC, Intel Xeon).", "r²SCAN relaxation, 128 runs (166 atoms): 123 to 1,197 s each on 16 vCPUs (AMD EPYC, Intel Xeon).", "HSE06 single point, 4 runs (166 atoms): 577 to 977 s each on 16 vCPUs (AMD EPYC, Intel Xeon)."]}